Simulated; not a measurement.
{"formula": "WS2", "space_group": "P6_3/mmc", "property": "point defect", "of": {"defect": "interstitial N"}, "method": {"name": "r²SCAN+rVV10 supercell at one k-point, searched from several starting structures in PBEsol, corrected for its size, and set against HSE06's band edges, with the energies of the states that are stable or nearly so from a larger supercell of 114 atoms", "program": "VASP 6.6.1, with our DFT code for the band edges and the permittivity, and pydefect 0.10.1 for the correction", "known_error": "This sort of defect wasn't checked systematically, but donors' levels deeper than 0.1 eV were 0.4 eV from measured ones on average, and anion vacancies' 0.6 eV; formation energies were 0.5 eV off for Schottky and Frenkel pairs, nearly all in halides, and a like calculation of neutral oxygen vacancies was 0.8 eV off; those tests had no larger supercell."}, "notes": ["Charges from +1 to −3 were calculated, in a supercell of 54 atoms whose images lie 9.5 Å apart. There, at one mean-value k-point, away from Γ, VASP relaxed 21 defect structures with PBEsol, and then, with r²SCAN+rVV10, the best at each charge that the defect held. A relaxation stops, often at its first step in the second functional, once it is predicted to gain under 4 meV more in the first or 8 meV in the second, and that gain is counted. One that runs out of steps may have up to 50 meV left. The size correction (after Kumagai and Oba) uses a static permittivity of 5.4 to 13.3 by axis.", "N₂ is taken as no richer than at 1000 K and 1 bar, and all else is at 0 K.", "Each charge's spin was chosen at a k-point that splits degenerate levels, and in PBEsol unless another came close there, so a higher one may be the true one. Only its likeliest places were calculated, so a lower one may have been missed. Only the nearest neighbours are listed, so longer bonds may be left out.", "The remaining notes are on the crystal's structure and ground state.", "The gap in r²SCAN+rVV10 is typically 20 to 30% too narrow, by our tests."], "caution": "Some of these results are doubtful; see the notes after them.", "values": {"host_band_gap_eV": 1.58, "stable_charges": [0, -1], "transition_levels": [{"charges": "0/-1", "above_valence_band_eV": 0.67, "below_conduction_band_eV": 0.91}], "formation_energy_with_fermi_level_at_valence_band_top_eV": {"+1": 3.76, "0": 3.54, "-1": 4.21}, "formation_energy_with_fermi_level_in_mid_gap_eV": 3.42, "growth_for_these_energies": {"favours_the_defect": "most", "chemical_potentials_from_elements_at_0_K_eV": {"N": -1.03}, "in_equilibrium_with": ["N₂ gas at 1000 K and 1 bar"]}, "unpaired_electrons": {"0": 1, "-1": 0}, "capture_of_a_carrier": {"charge_before": 0, "captures": "electron", "zero_phonon_line_eV": 0.91, "relaxation_energy_eV": 0.11, "mean_phonon_energy_meV": 32, "huang_rhys_factor": 3.4, "classical_barrier_to_nonradiative_capture_eV": 1.49, "emission_peak_if_radiative_eV": 0.8, "emission_width_at_300_K_eV": 0.19}}, "structure": {"cell": {"a": 3.17, "c": 12.492}, "sites": [["W", "2c", "1/3", "2/3", 0.25], ["S", "4f", "1/3", "2/3", 0.6249]], "relaxed_in": "r²SCAN+rVV10", "starting_structure": "a measured one from the Crystallography Open Database"}, "ground_state": {"method": "r²SCAN+rVV10", "program": "our DFT code", "energy_above_hull_meV_per_atom": 0, "magnetic_order": "none"}, "notes_on_the_results": {"notes": ["Aligned by the mean electrostatic potential, HSE06's valence-band top lies 0.23 eV below r²SCAN+rVV10's, and its conduction-band bottom 0.20 eV above r²SCAN+rVV10's, whose gap is 1.15 eV with the supercell's settings. These values leave out spin–orbit coupling, which narrows the ground state's gap by 0.05 eV. Unless it is said below, a deep level stays put while those edges move, so its depth changes by that edge's shift.", "With r²SCAN+rVV10, VASP also relaxed the states that are stable or nearly so in a larger supercell, of 114 atoms whose images lie 13.8 Å apart, and corrected them likewise. That changed their energies by 0.00 eV at +1, −0.06 eV at 0 and −0.06 eV at −1. The results include those changes, while the structures, the relaxation that follows a capture and any other state's energy are the first cell's. Counting from the valence-band top, the first cell alone gave (0/−1) at 0.67 eV.", "No positive state was found to be stable in the gap (though the crossing (+1/0) lies only 0.22 eV inside the valence band).", "At a charge of −1, it has 1 S at 1.68 Å, and one S atom has moved 1.0 Å away from it. At a charge of 0, with one unpaired electron and 54% of the atoms' spin on one S, it has 1 S at 1.67 Å, and one S atom has moved 1.0 Å away from it.", "From its element at 0 K, whatever else that would form, it costs 1.03 eV less.", "At a charge of 0 the defect can capture an electron from the conduction-band bottom, which frees 0.91 eV. The atoms then move, by 1.8 amu^½ Å in mass-weighted distance, and give 0.11 eV to phonons, so the emission peaks at 0.80 eV. By the forces that set off that motion, the phonons' mean energy is 32 meV, and so the Huang–Rhys factor is 3.4. That makes the band 0.14 eV wide at half its height in the cold, and 0.19 eV at 300 K. The two states' parabolas cross 1.5 eV up, which is the classical barrier to capture without light. Any error in HSE06's gap passes into these energies. Stiff modes rule the phonons' mean energy, so the Huang–Rhys factor is a lower bound. In our tests in GaN, this method's emission peaks were 0.15 to 0.9 eV too low.", "At a charge of +1 at least one starting structure didn't settle, or rearranged the whole cell, and is left out.", "With the Fermi level at the valence-band top, the formation energy is 10.41 eV at a charge of −3. By these runs that charge is never stable, and in a larger cell the defect may not keep it.", "The functionals r²SCAN+rVV10, HSE06 and DD-RSH-CAM agree that this defect can turn negative (an acceptor level), and that it is stable at a charge of 0 and −1. A level counts here however deep it is, and needn't dope the crystal. The one level that can be compared is (0/−1): r²SCAN+rVV10, HSE06 and DD-RSH-CAM put it 42%, 48% and 51% of the way up their gaps, and differ by 9% of the gap. These results aren't independent: each hybrid starts from r²SCAN+rVV10's structures and spins and tries no other charge, and r²SCAN+rVV10 takes HSE06's band edges.", "Across a series of dopants between the atoms in this crystal, r²SCAN+rVV10, HSE06 and DD-RSH-CAM only partly agree on the trend of the levels that all three give as values. Among 6 dopants, 10 pairs of those levels have the same charges and lie at least 5% of the gap apart in some functional, and all three put 7 of these pairs in the same order. That leaves out any level that one of them doesn't settle, on which they may agree less. On whether a dopant can turn positive, negative, both or neither anywhere in the gap, they agree for 10 of the 11 whose stable charges all three give."]}, "run_times": {"this_property": ["Our DFT code, r²SCAN single point, 2 runs (6 atoms): 5 s (98 k-points) and 5 s (432 k-points) on 4 vCPUs (AMD EPYC).", "Our DFT code, r²SCAN single point with band energies, 4 runs (6 atoms): from 4 s (98 k-points, bands at 7 k-points) to 5 s (98 k-points, bands at 21 k-points) on 4 vCPUs (AMD EPYC), summing to 18 s.", "Our DFT code, HSE06 single point with band energies (6 atoms, 243 k-points, bands at 4 k-points): 33 s on 16 vCPUs (AMD EPYC).", "Our DFT code, r²SCAN DFPT Γ-point phonons, permittivity and Born charges with their ground state (6 atoms, 243 k-points, further k-points of its own for the field's response): 18 s on 16 vCPUs (AMD EPYC).", "pydefect, finite-size charge corrections, 27 runs: 2 to 3 s each on 4 vCPUs (AMD EPYC), summing to 68 s.", "Its runs, timed or not, include those on the perfect crystal, and any on an element, but not those behind its hull of competing phases."]}}